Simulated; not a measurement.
{"title": "Selective deposition: Hf(NMe₂)₄ [tetrakis(dimethylamido)hafnium] on a layer of the inhibitor BuSH [butanethiol] on amorphous TiO₂ with 4.1 OH per nm²", "layer": {"each_molecule_binds_by": "BuSH + OH* → C₄H₉S* + H₂O", "molecules_in_the_full_cell": 4, "molecules_per_nm2": 2.7, "note": "The layer is taken as given here, whether or not it would form and last at a process's temperature."}, "notation": "A star marks what is bound to the surface, and an inhibitor's group is written as its formula in square brackets.", "series": [{"series": "Selective deposition: Hf(NMe₂)₄ [tetrakis(dimethylamido)hafnium] on a layer of BuSH [butanethiol] on each surface", "what_changes": "the surface"}, {"series": "Selective deposition: each precursor on a layer of BuSH [butanethiol] on amorphous TiO₂ with 4.1 OH per nm²", "what_changes": "the precursor"}, {"series": "Selective deposition: Hf(NMe₂)₄ [tetrakis(dimethylamido)hafnium] on a layer of each inhibitor on amorphous TiO₂ with 4.1 OH per nm²", "what_changes": "the inhibitor"}], "method": {"slab": "The slab is a free film of fixed area, which a learned potential quenched from the melt and r²SCAN+rVV10 relaxed. Its lower part is held, and its back is bare. r²SCAN+rVV10 chose the places of three split water molecules on top, and found none of the potential's annealed forms lower. Learned potentials proposed the layer's packing. For this record DFT relaxed all but the 47 held atoms of the slab's 165 (Ti₃₆C₁₆H₃₈S₄O₇₁), in a periodic cell of 13.00 by 13.00 Å at 120° (1.46 nm²) that is 32.5 Å high. Those atoms and that height are the full layer's.", "dft": "Plane-wave PAW DFT, with a cutoff of 540 eV (around which the plane waves fade out), the Γ point alone, Gaussian smearing of 0.01 eV and a dipole correction. Each gas is one molecule in a box, at the same cutoff. Structures were converged on r²SCAN+rVV10's own forces, to 0.05 eV/Å, or at worst 0.1, unless a doubt says otherwise, by our optimiser, in which a learned potential only chooses the next point. Each energy is then a single point with a search for lower electronic states, magnetic ones included. The values in HSE06-D3(BJ), optB88-vdW and rev-vdW-DF2 are such single points on r²SCAN+rVV10's structures, and not those methods' own minima or saddles.", "search": "The structures were proposed by the potential PET-MAD (PET-MAD-S 1.6, learned from r²SCAN without spin), with D3(BJ) added. For binding, the whole precursor was dropped on the layer from up to 28 starts, and the lowest were briefly annealed with the layer. A reaction's own start counts as bound too, unless the potential's way in to it has a hump that would hinder it. A lower start behind such a hump is noted, or listed as a reaction if it binds by over 1.8 eV. Each search's energies count from the lowest, in DFT, of a few forms of the layer alone, among them any lower one that it had itself made. These reactions were searched, unless a note says otherwise: the sort that is fastest on the clean face and up to two others, at the roomiest places that the layer leaves, and the likeliest of a few sorts of attack on the inhibitor. For each, the precursor was lowered into the layer from up to 28 starts, held with its bonds half made, and annealed. The lowest structures were climbed to saddles, or scanned along those bonds. Where the top was low, the precursor was also drawn back out by stages, to look for a higher point on its way in. DFT then converged the best path's top and its products, but didn't follow the path between them. A saddle has a negative curvature in DFT along the reacting bonds, and may have soft unstable motions besides. Where none was reached, the top is a structure that springs held, without the springs' energy, which can lie above or below the true saddle. Where the way in has a top too, the values are for the one whose free energy at 500 K is estimated to be higher, and each rate takes whichever is higher by its own method and temperature. A second learned potential also annealed some of the best structures, and its structure is used where DFT found that clearly lower. A lower pose or path, or another reaction altogether, may exist.", "states": "All of these are r²SCAN+rVV10's, unless a key names another method. An atom's number is its place in the cell, and a bonded neighbour is any atom within about 1.3 times the sum of the covalent radii, which at a saddle can be a mere contact. Energies count from the surface before the step, with any arriving gas far away. A slab's gap and edges are those of the whole thin slab at its k-points, surface states and underside included, so they aren't the material's own. The dipole is the whole cell's, and is positive where its positive end is on top. The room above a site is the mean distance to the inhibitors' nearest heavy atom from points 1.5, 3 and 4.5 Å above it, each counted up to 6 Å. Positions are those of the precursor and the atoms that hold it, with the vacuum along +z.", "rates": "Rates are by transition-state theory, from each named method's energies on r²SCAN+rVV10's structures, with a value for each temperature. The spread is the range of the methods' logarithms. rev-vdW-DF2 and optB88-vdW are close kin, so their agreement shows little. Gases are ideal, with their translation, rigid rotation, symmetry number and spin. Estimated vibrations come from a rule of ours, which turns a gas's rigid motions into soft vibrations and is fitted to calculated ones, so their prefactors are only typical ones. On 919 calculated states, most of them outside that fit, it misses the free energy's thermal part by 12% on average (about 13-fold in a rate at 280 °C), and by far more with bulky ligands, so it's shifted to match a like calculated state where there is one. For a bulky precursor that is bonded or reacting on an insulator's layer, that shift instead comes from fits of ours to how tightly its structure is held, made on about 4,000 calculated states. With each face left out in turn, they miss those states' thermal part by 5% on average (about threefold in a rate at 250 °C). They're less sure in the most crowded states, and at a top that is no saddle. Every site is taken to cover 0.2 nm², to match the calculated one, to ignore its neighbours and to trap each molecule that strikes it while it's empty. Desorption follows from that by detailed balance. “At once” marks a constant over kT/h, about 10¹³ s⁻¹, where this theory fails and no spread is given. A reaction's rate is how fast an unreacted site is converted for good, if that were its only reaction. A product can fall back until its by-product leaves, or until a further step uses it up, which is assumed to take a second. Only the time that a site spends unreacted is counted, so a rate can exceed that step's. The rate includes the wait for a molecule, so it can't exceed the collisions, and methods that all reach that limit may still differ on the barrier. Tunnelling, other conformers and a weakly bound molecule's free gliding are left out, so the spread isn't the whole error. These are single steps on an ideal face, and not rates of growth."}, "known_errors": ["This method's transition states missed our check against measurements: r²SCAN+rVV10 put 18 of 19, mostly of small molecules on silicon and metals, lower against the gas than experiments do, and was off by 0.38 eV on average (76% of their mean size, or 3.7 decades in a rate at 250 °C), and rev-vdW-DF2 by 0.30 eV (59%). A second check judged r²SCAN+rVV10's mean errors by pass marks that we fixed beforehand. Its measurements are mostly of small molecules, and its desorptions mostly of weakly bound ones, near 200 K. The 55 free-energy barriers to desorption from metals were 22% off, mostly too high, which passes, but is no better than guessing one value for all (rev-vdW-DF2 was 30% off, mostly too low, and misses). Without Au and Ag r²SCAN+rVV10's error is 32%, which would miss. The 31 on bare oxides and graphite were 18% off, which passes (rev-vdW-DF2 was 29% off, and misses). The 20 prefactors of desorption were 1.5 decades off, mostly too high, which only just passes, but is no better than guessing one value for all. The 16 free-energy barriers to a first reaction on metals were 26% off, mostly too low, which misses (rev-vdW-DF2 was 26% off, mostly too low, and misses). The 14 free-energy barriers to a layer's decomposition on metals were 51% off, mostly too high, which misses, and is no better than guessing one value for all (rev-vdW-DF2 was 50% off, and misses). The worst was four times too high, in a perfect layer that left its fragments no free site, and 3 more layers gave no value. The 10 chances that a precursor reacts at a collision were 4.2 decades off, too high in 8, which misses, and is no better than guessing one value for all (rev-vdW-DF2 was 4.0 decades off, too high in 8, and misses). About half of those references are our estimates from the dose that saturates a face, whereas the calculation is for its best site. The 12 chances that H₂ or CH₄ reacts at a collision with a metal were 1.6 decades off, too high in 12, which passes (rev-vdW-DF2 was 1.0 decades off, too high in 10, and passes). The 43 full layers' densities were 27% off, which misses. On metals the outcome was right for 42 of 43 molecules that react on heating, and 18 of 27 that leave whole, which misses. Another 5 of its slowest cases hadn't ended. No rate was checked for a precursor of Mo, Ru or Hf, on a native oxide, or for any precursor on a layer.", "The layer is one packing in a small periodic cell, on an ideal slab, and a missing molecule repeats in every cell. A real layer has a range of gaps, and boundaries and dirt, and can spread aside to make room. A co-reactant can also change it, as by hydrolysing a silane's remaining ligands. So these numbers don't say whether a real film grows. No barrier in a layer has been checked against a measurement.", "Forty cases on layers were searched again, from another seed and with twice the effort. In r²SCAN+rVV10, 76 bound states moved by 0.06 eV on average (5% of the binding), and three were lower by 0.2 to 0.9 eV. 126 reactions' tops moved by 0.15 eV (13% of their mean distance from the gas's level): 12 were lower by 0.2 to 1.3 eV, and 14 higher by 0.2 to 1.0. So the fastest rate at 250 °C moved over a hundredfold on 17 of 75 faces. Both searches share their potentials and their rules for sites, and can miss the same path.", "Outside the rates, energies are electronic ones, extrapolated to no smearing, with no zero-point, thermal or entropy terms and no spin–orbit coupling. They hold for this slab and coverage, and the slab's size wasn't varied for this case.", "These are calculated steps on ideal slabs, and no forecast of whether or where a film grows, even where the methods agree. A rule that we built on such steps called 22 of 50 published cases of selective deposition rightly (44%), where always saying “no selectivity” gets 25."], "on_the_full_layer": {"the_layer_alone": {"room_above_the_roomiest_site_Å": 2.9, "gap_eV": {"r²SCAN+rVV10": 1.56, "HSE06-D3(BJ)": 2.43}, "band_edges_from_the_vacuum_eV": {"r²SCAN+rVV10": {"highest_filled": -5.82, "lowest_empty": -4.26}, "HSE06-D3(BJ)": {"highest_filled": -6.28, "lowest_empty": -3.86}}, "dipole_e_Å": 0.56}, "binding": {"value": {"quantity": "adsorption energy of the whole precursor, which is negative where it binds", "eV": {"r²SCAN+rVV10": -1.91, "HSE06-D3(BJ)": -1.95, "optB88-vdW": -2.02, "rev-vdW-DF2": -1.59}, "agreement": "The slab's 4 methods with dispersion agree on the sign, and span 0.43 eV, or 23% of r²SCAN+rVV10's value."}, "held_by": "bonding of its N to the face's Ti and bonding of its Hf to an inhibitor's S", "shortest_distances_Å": {"its Hf to an inhibitor's S": 2.72, "its N to the face's Ti": 2.13}, "height_of_its_Hf_above_the_undisturbed_layer's_highest_heavy_atom_Å": -1.0, "bader_charge_of_the_bound_molecule_e": 0.14}, "reactions": [{"sort": "exchange of its NMe₂ with the face's O–H", "equation": "O–H* + Hf(NMe₂)₄ → O–Hf(NMe₂)₃* + HNMe₂"}, {"sort": "an attack at the S that anchors the inhibitor, with a ligand going to the face's Ti", "equation": "[C₄H₉S]* + Hf(NMe₂)₄ → NMe₂* + [C₄H₉S]Hf(NMe₂)₃", "outcome": "Its products lie above any top that was found, so it rises to them.", "values": [{"quantity": "reaction energy with its last product in the gas, from the layer and the gas apart", "eV": {"r²SCAN+rVV10": 0.12, "HSE06-D3(BJ)": 0.25, "optB88-vdW": 0.24, "rev-vdW-DF2": 0.14}, "agreement": "The slab's 4 methods with dispersion agree on the sign, and span 0.13 eV, or 108% of r²SCAN+rVV10's value."}], "states": [{"state": "the surface without what leaves", "energy_eV": 0.12, "lengths_Å": {"N168–Ti67": 1.88}, "bonded_neighbours_Å": {"Ti67": "O38 1.83, O74 1.87, O24 1.87, O91 2.46, N168 1.88", "N168": "C167 1.44, C169 1.45, Ti67 1.88"}, "bader_charges_e": {"Ti67": 2.23, "N168": -1.19}, "gap_eV": {"r²SCAN+rVV10": 1.47, "HSE06-D3(BJ)": 2.47}, "dipole_e_Å": 0.76}], "positions_Å": {"the surface without what leaves": "O24 6.85 8.00 15.67; O38 4.20 8.92 16.34; Ti67 5.14 7.37 16.11; O74 4.28 6.79 14.55; O91 5.87 5.07 15.62; C167 4.43 5.39 18.28; N168 4.98 6.65 17.84; C169 5.25 7.57 18.92; H170 4.16 4.77 17.43; H171 5.16 4.83 18.88; H172 3.54 5.54 18.90; H173 5.94 7.13 19.64; H174 4.32 7.85 19.45; H175 5.69 8.50 18.54"}}], "not_searched": ["The clean face's reaction Hf(NMe₂)₄ → Hf(NMe₂)₃* + NMe₂* wasn't searched here."], "rates": {"celsius": [150, 250, 350], "gas_pressure_Pa": 10, "log10_collisions_with_a_site_per_second": [4.1, 4.1, 4.0], "the_whole_molecule": {"vibrations": "estimated", "entropy_of_adsorption_J_per_mol_K_at_250_C_and_1_bar": -283, "desorption": {"log10_prefactor_per_second_at_250_C": 22.7, "arrhenius_activation_energy_eV_at_250_C": {"r²SCAN+rVV10": 1.8, "rev-vdW-DF2": 1.48, "optB88-vdW": 1.91, "HSE06-D3(BJ)": 1.84}, "log10_rate_constant_per_second": {"r²SCAN+rVV10": [1.2, 5.3, 8.1], "rev-vdW-DF2": [5.0, 8.4, 10.7], "optB88-vdW": [-0.1, 4.2, 7.2], "HSE06-D3(BJ)": [0.7, 4.9, 7.8], "spread": [5.1, 4.2, 3.5]}}, "log10_share_of_sites_taken_if_it_did_not_react": {"r²SCAN+rVV10": [0.0, -1.2, -4.0], "rev-vdW-DF2": [-0.9, -4.3, -6.6], "optB88-vdW": [0.0, -0.4, -3.1], "HSE06-D3(BJ)": [0.0, -0.9, -3.7], "spread": [0.9, 3.9, 3.5]}}, "reactions": [{"equation": "O–H* + Hf(NMe₂)₄ → O–Hf(NMe₂)₃* + HNMe₂"}, {"equation": "[C₄H₉S]* + Hf(NMe₂)₄ → NMe₂* + [C₄H₉S]Hf(NMe₂)₃, where the inhibitor's group is in square brackets", "note": "Its energy rises all the way to its products, with no transition state.", "vibrations": "estimated", "log10_chance_that_a_colliding_molecule_reacts_before_it_leaves": {"r²SCAN+rVV10": [-2.1, -1.8, -1.6], "rev-vdW-DF2": [-2.4, -2.1, -1.8], "optB88-vdW": [-3.6, -3.0, -2.6], "HSE06-D3(BJ)": [-3.7, -3.1, -2.7], "spread": [1.6, 1.3, 1.1]}, "log10_rate_per_site_per_second_if_it_were_the_only_reaction": {"r²SCAN+rVV10": [-0.9, 2.2, 2.4], "rev-vdW-DF2": [1.7, 2.0, 2.2], "optB88-vdW": [-3.7, 0.9, 1.4], "HSE06-D3(BJ)": [-3.0, 0.9, 1.3], "spread": [5.4, 1.3, 1.1]}}]}}, "on_the_layer_with_one_molecule_missing": {"the_layer_alone": {"room_above_the_roomiest_site_Å": 4.7, "gap_eV": {"r²SCAN+rVV10": 1.53, "HSE06-D3(BJ)": 2.41}, "band_edges_from_the_vacuum_eV": {"r²SCAN+rVV10": {"highest_filled": -5.94, "lowest_empty": -4.41}, "HSE06-D3(BJ)": {"highest_filled": -6.41, "lowest_empty": -4.0}}, "dipole_e_Å": 0.45}, "binding": {"value": {"quantity": "adsorption energy of the whole precursor, which is negative where it binds", "eV": {"r²SCAN+rVV10": -1.93, "HSE06-D3(BJ)": -2.0, "optB88-vdW": -2.02, "rev-vdW-DF2": -1.65}, "agreement": "The slab's 4 methods with dispersion agree on the sign, and span 0.37 eV, or 19% of r²SCAN+rVV10's value."}, "held_by": "bonding of its N to the face's Ti and bonding of its Hf to an inhibitor's S", "shortest_distances_Å": {"its Hf to an inhibitor's S": 2.71, "its N to the face's Ti": 2.13}, "height_of_its_Hf_above_the_undisturbed_layer's_highest_heavy_atom_Å": 0.6, "bader_charge_of_the_bound_molecule_e": 0.15}, "reactions": [{"sort": "exchange of its NMe₂ with the face's O–H", "equation": "O–H* + Hf(NMe₂)₄ → O–Hf(NMe₂)₃* + HNMe₂"}, {"sort": "an attack at the S that anchors the inhibitor, with a ligand going to the face's Ti", "equation": "[C₄H₉S]* + Hf(NMe₂)₄ → NMe₂* + [C₄H₉S]Hf(NMe₂)₃", "outcome": "Its products lie above any top that was found, so it rises to them.", "values": [{"quantity": "reaction energy with its last product in the gas, from the layer and the gas apart", "eV": {"r²SCAN+rVV10": -0.06, "HSE06-D3(BJ)": 0.06, "optB88-vdW": 0.06, "rev-vdW-DF2": -0.04}, "agreement": "The slab's 4 methods with dispersion disagree on the sign, and span 0.12 eV, about a value near zero."}], "states": [{"state": "the surface without what leaves", "energy_eV": -0.06, "lengths_Å": {"N156–Ti67": 1.87}, "bonded_neighbours_Å": {"Ti67": "O38 1.82, O74 1.84, O24 1.87, N156 1.87", "N156": "C155 1.44, C157 1.45, Ti67 1.87"}, "bader_charges_e": {"Ti67": 2.22, "N156": -1.19}, "gap_eV": {"r²SCAN+rVV10": 1.55, "HSE06-D3(BJ)": 2.46}, "dipole_e_Å": 0.66}]}], "not_searched": ["The clean face's reaction Hf(NMe₂)₄ → Hf(NMe₂)₃* + NMe₂* wasn't searched here."], "rates": {"celsius": [150, 250, 350], "gas_pressure_Pa": 10, "log10_collisions_with_a_site_per_second": [4.1, 4.1, 4.0], "the_whole_molecule": {"vibrations": "estimated", "entropy_of_adsorption_J_per_mol_K_at_250_C_and_1_bar": -275, "desorption": {"log10_prefactor_per_second_at_250_C": 22.2, "arrhenius_activation_energy_eV_at_250_C": {"r²SCAN+rVV10": 1.81, "rev-vdW-DF2": 1.53, "optB88-vdW": 1.9, "HSE06-D3(BJ)": 1.88}, "log10_rate_constant_per_second": {"r²SCAN+rVV10": [0.6, 4.8, 7.6], "rev-vdW-DF2": [4.0, 7.5, 9.8], "optB88-vdW": [-0.5, 3.9, 6.8], "HSE06-D3(BJ)": [-0.2, 4.1, 7.0], "spread": [4.5, 3.6, 3.0]}}, "log10_share_of_sites_taken_if_it_did_not_react": {"r²SCAN+rVV10": [0.0, -0.8, -3.5], "rev-vdW-DF2": [-0.2, -3.4, -5.8], "optB88-vdW": [0.0, -0.2, -2.8], "HSE06-D3(BJ)": [0.0, -0.3, -3.0], "spread": [0.2, 3.2, 3.0]}}, "reactions": [{"equation": "O–H* + Hf(NMe₂)₄ → O–Hf(NMe₂)₃* + HNMe₂"}, {"equation": "[C₄H₉S]* + Hf(NMe₂)₄ → NMe₂* + [C₄H₉S]Hf(NMe₂)₃, where the inhibitor's group is in square brackets", "note": "Its energy rises all the way to its products, with no transition state.", "vibrations": "estimated", "log10_rate_per_site_per_second_if_it_were_the_only_reaction": {"r²SCAN+rVV10": [0.8, 3.7, 3.7], "rev-vdW-DF2": [3.5, 3.7, 3.6], "optB88-vdW": [-1.7, 2.5, 3.0], "HSE06-D3(BJ)": [-1.5, 2.6, 2.9], "spread": [5.2, 1.2, 0.8]}}]}}, "notes_on_the_results": {"doubts": ["This is one patch of 1.5 nm² of one glass, whose sites differ from each other and from other patches'. It has a hollow about 5 Å deep. In r²SCAN+rVV10 its three water molecules gain 1.35, 1.05 and 0.44 eV in turn, so the last is too weakly bound to stay even in moist air, and the second would probably desorb in a hot, dry reactor."]}, "run_times": ["annealing of the layer with the learned potential PET-MAD and D3(BJ), 2 runs (153 to 165 atoms): 494 to 611 s each on 16 vCPUs (AMD EPYC, Intel Xeon).", "search for the precursor's poses on the layer with the learned potential PET-MAD and D3(BJ), 2 runs (190 to 202 atoms): 987 to 1,135 s each on 16 vCPUs (AMD EPYC, Intel Xeon).", "search for the precursor's reaction in the layer with the learned potential PET-MAD and D3(BJ), 4 runs (190 to 202 atoms): 3,355 to 8,270 s each on 16 vCPUs (AMD EPYC, Intel Xeon).", "r²SCAN+rVV10 relaxation of a molecule in the DFT code, with the learned potential PET-MAD choosing the steps, 3 runs (37 to 42 atoms): 101 to 262 s each on 16 vCPUs (AMD EPYC).", "r²SCAN+rVV10 single point of a molecule in the DFT code, with a search for lower electronic states, 3 runs (37 to 42 atoms): 54 to 92 s each on 16 vCPUs (AMD EPYC).", "r²SCAN+rVV10 relaxation, with the learned potential PET-MAD choosing the steps, 20 runs (148 to 202 atoms): 38 to 346 s each on 16 vCPUs (AMD EPYC, Intel Xeon).", "anneals by molecular dynamics, and relaxations with a learned potential, and not DFT, 6 runs (190 to 202 atoms): 152 to 200 s each on one shared H100.", "r²SCAN+rVV10 single point, with a search for lower electronic states, 17 runs (148 to 202 atoms): 151 to 292 s each on 16 vCPUs (AMD EPYC, Intel Xeon).", "r²SCAN+rVV10 search for a saddle in the DFT code, with the learned potential PET-MAD choosing the steps, 3 runs (190 to 202 atoms): 629 to 927 s each on 16 vCPUs (AMD EPYC).", "r²SCAN+rVV10 held relaxation, with the learned potential PET-MAD choosing the steps, 6 runs (190 to 202 atoms): 97 to 271 s each on 16 vCPUs (AMD EPYC, Intel Xeon).", "r²SCAN+rVV10 relaxation of a molecule in the DFT code, with the learned potential PET-MAD choosing the steps (10 atoms): 20 s on 8 vCPUs (AMD EPYC).", "r²SCAN+rVV10 single point of a molecule in the DFT code, with a search for lower electronic states (10 atoms): 21 s on 8 vCPUs (AMD EPYC).", "rev-vdW-DF2 single point, with a search for lower electronic states, 2 runs (153 to 165 atoms): 102 to 105 s each on 16 vCPUs (AMD EPYC).", "optB88-vdW single point, with a search for lower electronic states, 2 runs (153 to 165 atoms): 96 to 111 s each on 16 vCPUs (AMD EPYC).", "HSE06-D3(BJ) single point, with a search for lower electronic states, 2 runs (153 to 165 atoms): 24 to 25 s each on one H200.", "rev-vdW-DF2 single point of a molecule in the DFT code, with a search for lower electronic states, 3 runs (37 to 42 atoms): 31 to 136 s each on 16 vCPUs (AMD EPYC, Intel Xeon).", "optB88-vdW single point of a molecule in the DFT code, with a search for lower electronic states, 3 runs (37 to 42 atoms): 23 to 50 s each on 16 vCPUs (AMD EPYC, Intel Xeon).", "HSE06-D3(BJ) single point of a molecule in the DFT code, with a search for lower electronic states, 3 runs (37 to 42 atoms): 12 to 22 s each on one H200.", "rev-vdW-DF2 single point of a molecule in the DFT code, with a search for lower electronic states (10 atoms): 14 s on 8 vCPUs (AMD EPYC).", "optB88-vdW single point of a molecule in the DFT code, with a search for lower electronic states (10 atoms): 15 s on 8 vCPUs (AMD EPYC).", "HSE06-D3(BJ) single point of a molecule in the DFT code, with a search for lower electronic states (10 atoms): 18 s on 8 vCPUs (AMD EPYC).", "rev-vdW-DF2 single points on 8 structures in the DFT code, with a search for lower electronic states (202 atoms): 1,039 s on 16 vCPUs (AMD EPYC).", "optB88-vdW single points on 8 structures in the DFT code, with a search for lower electronic states (202 atoms): 1,036 s on 16 vCPUs (AMD EPYC).", "HSE06-D3(BJ) single points on 8 structures in the DFT code, with a search for lower electronic states (202 atoms): 286 s on one H200.", "rev-vdW-DF2 single points on 7 structures in the DFT code, with a search for lower electronic states (190 atoms): 857 s on 16 vCPUs (AMD EPYC).", "optB88-vdW single points on 7 structures in the DFT code, with a search for lower electronic states (190 atoms): 829 s on 16 vCPUs (AMD EPYC).", "HSE06-D3(BJ) single points on 7 structures in the DFT code, with a search for lower electronic states (190 atoms): 154 s on one H200."]}